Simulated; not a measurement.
{"formula": "Ca8Pd2Pt", "space_group": "Cm", "property": "electric field gradients and quadrupole couplings", "method": {"name": "r²SCAN", "program": "our DFT code", "known_error": "These runs use's own PAW data, which differ from the ground state's."}, "notes": ["The gradients are for atoms at rest. Vzz is the tensor's principal value of largest size. A coupling is the size of eQVzz/h, for the isotope's tabulated quadrupole moment Q (Stone, IAEA, INDC(NDS)-0833, 2021). A site's number counts its element's sites in the structure's order.", "Spin–orbit coupling is left out, which can move the gradients at and beside Pt. In our tests it moved some heavy elements' by next to nothing, and Bi's in Bi₂Se₃ by over half.", "We haven't compared a gradient at Pt with measurement, so the known error doesn't cover it."], "caution": "Some of these results are doubtful; see the notes after them.", "values": {"sites": {"Ca1": {"Vzz_1e21_V_per_m2": 0.94, "asymmetry": 0.01, "isotope": "43Ca", "quadrupole_coupling_size_MHz": 0.928, "highest_NQR_line_MHz": 0.199}, "Ca2": {"Vzz_1e21_V_per_m2": 2.35, "asymmetry": 0.19, "isotope": "43Ca", "quadrupole_coupling_size_MHz": 2.32, "highest_NQR_line_MHz": 0.496}, "Ca3": {"Vzz_1e21_V_per_m2": -2.66, "asymmetry": 0.48, "isotope": "43Ca", "quadrupole_coupling_size_MHz": 2.63, "highest_NQR_line_MHz": 0.549}, "Ca4": {"Vzz_1e21_V_per_m2": 1.51, "asymmetry": 0.12, "isotope": "43Ca", "quadrupole_coupling_size_MHz": 1.49, "highest_NQR_line_MHz": 0.319}, "Ca5": {"Vzz_1e21_V_per_m2": 3.2, "asymmetry": 0.7, "isotope": "43Ca", "quadrupole_coupling_size_MHz": 3.16, "highest_NQR_line_MHz": 0.642}, "Pd": {"Vzz_1e21_V_per_m2": -7.71, "asymmetry": 0.42, "isotope": "105Pd", "quadrupole_coupling_size_MHz": 123, "highest_NQR_line_MHz": 35.8}, "Pt": {"Vzz_1e21_V_per_m2": 6.4, "asymmetry": 0.43, "Vzz_axis": "along b"}}}, "structure": {"cell": {"a": 8.63, "b": 13.005, "c": 6.438, "beta": 110.31}, "sites": [["Ca", "2a", 0, 0, 0], ["Ca", "2a", 0.2961, 0, 0.6215], ["Ca", "4b", 0.1372, 0.2972, 0.7887], ["Ca", "4b", 0.355, 0.3695, 0.3882], ["Ca", "4b", 0.4365, 0.1341, 0.1823], ["Pd", "4b", 0.1603, 0.1853, 0.3305], ["Pt", "2a", 0.6411, 0, 0.0098]], "relaxed_in": "r²SCAN", "starting_structure": "a calculated one from the Alexandria database"}, "ground_state": {"method": "r²SCAN", "program": "our DFT code", "energy_above_hull_meV_per_atom": 76, "magnetic_order": "none"}, "notes_on_the_results": {"notes": ["By Löwdin's projections in our DFT code, Pt's d orbitals hold 9.22 electrons, and dxy + dx²−y² − (dxz + dyz)/2 − dz² is +0.01, with z along the axis of Vzz. These counts move charge from anions to cations, so they compare only between sites with like neighbours, and to about 0.03 electron. A positive imbalance makes Vzz more positive, but uneven p orbitals, which aren't counted, often outweigh it.", "The gradient at Pd and Pt is what is left of large parts that cancel. In our repeats of gradients over 0.3 × 10²¹ V/m² that passed our other checks, our DFT code's and VASP's sizes differed by over a quarter at 3 of 36 sites of Pd.", "At Ca1, Ca2, Ca3, Ca4, Ca5 and Pd, a coarser mesh of k-points may change the gradient by up to a quarter, or by 0.04 × 10²¹ V/m² where it is small."]}, "run_times": {"this_property": ["Our DFT code, r²SCAN single point with electric field gradients (11 atoms, 576 k-points): 7.2 min on 4 vCPUs (Intel Xeon).", "Our DFT code, r²SCAN single point with electric field gradients on a coarser k-mesh as a check (11 atoms, 270 k-points): 98 s on 4 vCPUs (Intel Xeon).", "Our DFT code, r²SCAN single point (11 atoms, 270 k-points): 32 s on 16 vCPUs (AMD EPYC).", "Together these used 44 vCPU-minutes."]}}